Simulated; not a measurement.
{"formula": "C12H8N2O4Zn", "space_group": "Fdd2", "property": "relaxed structure and formation energy", "method": {"name": "r²SCAN+rVV10", "program": "dft", "known_error": "On molecular and organic crystals with hydrogen in our tests, none with a Hubbard U, it put 14 formation energies 0.1 eV per atom below their measured enthalpies, and made volumes 5% too small, on average. Its competing phases and elements may have used one too. Put on one zero, their energies agreed within 0.13 meV per atom in nine of ten, but about one magnetic run in fifty ended in another state."}, "notes": ["The hull is built from a list of measured and predicted phases of these elements, in the same method. Most of those were relaxed by a learned potential and then loosely by DFT, which in a few left the potential's cell as it was.", "The formation energy leaves out zero-point energy, which matters with so much hydrogen.", "An organic compound can lie far above the hull and still keep, since its bonds change only over high barriers.", "The groups are judged by their atoms' distances, and leave out bonds to metals.", "A label such as H1 counts that element's sites, in the structure's order.", "The formation energy is relative to N₂ molecules, H₂ molecules, hcp Zn, graphite and O₂ molecules.", "Another structure of this formula may hold other molecules, as an isomer does, and then isn't a form of the same compound.", "The gap in r²SCAN+rVV10 is typically 20 to 30% too narrow, by our tests."], "values": {"formation_energy_eV_per_atom": -0.333, "energy_above_hull_meV_per_atom": 208, "cohesive_energy_eV_per_atom": 5.29, "band_gap_eV": 3.36, "gap_is_direct": false, "least_direct_gap_eV": 3.37, "density_g_per_cm3": 1.87, "volume_Å3_per_atom": 10.21, "magnetic_order": "none", "covalent_groups_of_non_metals_per_formula_unit": {"C6H4NO2": 2}, "dimensions_of_bonding": 2, "is_polar": true, "nearest_neighbours_Å": {"H–C": 1.08, "C–O": 1.25, "N–C": 1.34, "C–C": 1.39, "Zn–O": 2.01}, "neighbours": {"N": "2 C at 1.34 Å (119° apart) and 1 Zn at 2.07 Å", "H1, H2, H3 and H4": "1 C at 1.08 to 1.09 Å", "Zn": "4 O (2 at 2.01 and 2 at 2.42 Å) and 2 N at 2.07 Å", "C1": "3 C (2 at 1.39 and 1 at 1.49 Å)", "C2 and C6": "1 H at 1.08 to 1.09 Å and 2 C at 1.39 Å (C–C–C 118 to 120°)", "C3 and C4": "1 H at 1.08 to 1.09 Å, 1 N at 1.34 Å and 1 C at 1.39 Å (N–C–C 122 to 123°)", "C5": "2 O at 1.25 and 1.27 Å (123° apart) and 1 C at 1.49 Å", "O1": "1 C at 1.27 Å and 1 Zn at 2.01 Å (C–O–Zn 98°)", "O2": "1 C at 1.25 Å and 1 Zn at 2.42 Å (C–O–Zn 80°)"}, "shortest_distances_of_other_pairs_Å": {"Zn–C": 2.52}, "lowest_mixture_of_other_formulas": [{"formula": "C", "share_of_atoms": 0.407}, {"formula": "(NH4)2CO3·H2O", "space_group": "Pnma", "share_of_atoms": 0.315, "formation_energy_eV_per_atom": -0.855, "structure_is_from": "OQMD"}, {"formula": "NH4CH2O2N", "space_group": "Ibam", "share_of_atoms": 0.204, "formation_energy_eV_per_atom": -0.731, "structure_is_from": "the Materials Project"}, {"formula": "ZnO", "space_group": "P6_3mc", "share_of_atoms": 0.074, "formation_energy_eV_per_atom": -1.665, "structure_is_from": "the Materials Project"}], "energy_above_that_mixture_meV_per_atom": 208}, "structure": {"cell": {"a": 12.636, "b": 19.522, "c": 8.938}, "sites": [["N", "16b", 0.0919, 0.0616, 0], ["H", "16b", -0.0005, 0.1475, 0.0349], ["H", "16b", 0.0269, 0.0759, 0.5079], ["H", "16b", 0.0545, 0.2319, 0.209], ["H", "16b", 0.1166, 0.2245, 0.8846], ["Zn", "8a", 0, 0, 0.1356], ["C", "16b", 0.0025, 0.3244, 0.1005], ["C", "16b", 0.0248, 0.3935, 0.0784], ["C", "16b", 0.071, 0.1286, 0.9816], ["C", "16b", 0.0708, 0.2856, 0.1877], ["C", "16b", 0.0938, 0.2088, 0.5366], ["C", "16b", 0.1135, 0.4209, 0.1479], ["O", "16b", 0.1058, 0.4263, 0.6858], ["O", "16b", 0.1211, 0.2667, 0.5819]], "relaxed_in": "r²SCAN+rVV10", "before_relaxation": {"source": "a measured one from the Crystallography Open Database", "space_group": "Fdd2", "cell": {"a": 12.505, "b": 20.229, "c": 9.279}, "sites": [["N", "16b", 0.0907, 0.0605, 0], ["H", "16b", 0.0112, 0.1425, 0.0266], ["H", "16b", 0.0163, 0.086, 0.5226], ["H", "16b", 0.0603, 0.238, 0.1978], ["H", "16b", 0.1203, 0.2106, 0.8938], ["Zn", "8a", 0, 0, 0.1376], ["C", "16b", 0.0054, 0.3224, 0.1001], ["C", "16b", 0.027, 0.3881, 0.0813], ["C", "16b", 0.0712, 0.1245, 0.9823], ["C", "16b", 0.0741, 0.2828, 0.186], ["C", "16b", 0.0864, 0.2084, 0.5404], ["C", "16b", 0.1147, 0.4157, 0.1514], ["O", "16b", 0.1088, 0.4292, 0.6878], ["O", "16b", 0.1194, 0.2664, 0.5767]]}}, "measured": ["Measured at 296 K: a = 12.505 Å, b = 20.229 Å and c = 9.279 Å (Gou et al., Dalton Transactions, 2025; COD 7717759). The relaxed volume is 6.1% smaller. In the measured cell, the relaxed fractional coordinates put every atom but H within 0.12 Å of its measured place, and every H within 0.30 Å. A measured place of H is often rough, above all where it was found with X-rays, which hardly see H and put it too near the atom that it is bonded to. One C atom's nearest C in the measured crystal lies at 1.42 Å, and in the relaxed one those two lie 1.49 Å apart. Either the calculation or the measurement may be at fault, since published coordinates are often much less sure than the cell."], "notes_on_the_results": {"notes": ["DFT reaches this structure both by itself and after a learned potential has taken the relaxation's first steps. No distortion of lower symmetry was looked for, except any that an order of spins or orbitals brings, so the crystal may be unstable against one.", "Its volume ends 6% smaller than in the measured structure from which it began. The calculation leaves out thermal and zero-point expansion.", "The strongest bonds, judged by their lengths, form layers, and the shortest contact between those is H–O at 2.30 Å. Between atoms other than H it is C–C at 3.19 Å.", "Another structure of this formula, in space group P4_32_12, lies 4 meV per atom above the crystal, which counts as a tie, and its volume is about 8% larger.", "No moments survive from a start with parallel spins.", "The band gap is indirect, from Γ to the zone-boundary point k = (0, 1, 0). The least direct gap lies at Γ. Here k is in the reciprocal axes of the conventional cell."]}, "run_times": {"relaxation_and_ground_state": ["The learned potential PET-MAD, first guess at the structure, which DFT may not use (54 atoms): 31 s on 4 vCPUs (AMD EPYC).", "r²SCAN+rVV10 single point, 2 runs (54 atoms, 16 k-points, spin-polarised): 16 to 17 s each on 16 vCPUs (AMD EPYC).", "r²SCAN+rVV10 relaxation, 5 runs (54 atoms): from 15 s (3×3×3 k-mesh, 2 steps) to 41 s (16 k-points, 13 steps) on 16 vCPUs (AMD EPYC), summing to 2.3 min.", "r²SCAN+rVV10 single point with band energies, 2 runs (54 atoms, 3×3×3 k-mesh): 21 s (bands at 18 k-points) and 36 s (bands at 54 k-points) on 16 vCPUs (AMD EPYC).", "Together these used 63 vCPU-minutes."]}}